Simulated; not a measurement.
{"formula": "Th4Pt3Au", "space_group": "Imm2", "property": "Mössbauer parameters", "of": {"nucleus": "197Au"}, "method": {"name": "r²SCAN", "program": "dft", "known_error": "Those of linear gold(I) were 11 to 38% too small, and those of square-planar gold(III) up to 1.9 mm/s off, most of all where the measured one is near zero."}, "notes": ["Spin–orbit coupling is left out, which can move the gradients at and beside Th, Pt and Au. In our tests it moved some heavy elements' by next to nothing, and Bi's in Bi₂Se₃ by over half.", "The line was fitted to shifts from −1.47 to +2.45 mm/s, so one outside that range may be further off."], "structure": {"cell": {"a": 3.983, "b": 8.979, "c": 11.267}, "sites": [["Th", "2a", 0, 0, 0], ["Th", "2b", 0, 0.5, 0.0026], ["Th", "4d", 0, 0.2601, 0.2734], ["Pt", "2a", 0, 0, 0.7308], ["Pt", "4d", 0, 0.25, 0.538], ["Au", "2b", 0, 0.5, 0.7257]], "relaxed_in": "r²SCAN", "starting_structure": "a guess, made by putting other elements into another crystal's structure, and relaxing or resizing it with learned potentials"}, "values": {"sites": {"Au": {"isomer_shift_mm_per_s": null, "quadrupole_splitting_mm_per_s": 1.65, "Vzz_1e21_V_per_m2": 15.1, "asymmetry": 0.43, "Vzz_axis": "along a"}}}, "ground_state": {"method": "r²SCAN", "program": "dft", "energy_above_hull_meV_per_atom": 0, "magnetic_order": "none"}, "notes_on_the_results": {"notes": ["The parameters are for atoms at rest. Velocities are for the γ ray of 77.3 keV. The splitting has the sign of eQVzz, for the ground level's tabulated quadrupole moment Q of +547 mb (Stone, IAEA, INDC(NDS)-0833, 2021).", "At Au the isomer shift comes out as +7.35 mm/s.", "By Löwdin's projections in the DFT code, Au's d orbitals hold 9.45 electrons, and dxy + dx²−y² − (dxz + dyz)/2 − dz² is −0.01, with z along the axis of Vzz. These counts move charge from anions to cations, so they compare only between sites with like neighbours, and to about 0.03 electron. A positive imbalance makes Vzz more positive, but uneven p orbitals, which aren't counted, often outweigh it.", "The isomer shift is against a source in Pt, from the density at the nucleus by a straight line that is fitted to the measured shifts of 12 sites. It misses those by nearly a fifth of their range, so the shift isn't given as a value."]}, "run_times": {"this_property": ["r²SCAN single point with electric field gradients (8 atoms, 2,160 k-points): 1.7 min on 16 vCPUs (Intel Xeon).", "r²SCAN single point with electric field gradients on a coarser k-mesh as a check (8 atoms, 1,029 k-points): 75 s on 4 vCPUs (Intel Xeon).", "r²SCAN single point (8 atoms, 432 k-points): 30 s on 4 vCPUs (AMD EPYC).", "Together these used 35 vCPU-minutes."]}}